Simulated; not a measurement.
{"formula": "CaO2", "space_group": "I4/mmm", "property": "band gap under pressure", "method": {"name": "r²SCAN, from cells of slightly less and more volume with the shape and atoms relaxed, at 0 K", "program": "dft", "known_error": "In our tests of r²SCAN on nine mostly stiff crystals without moments, the gap's dE/d ln V was on average 1.0 eV from the measured one and its dE/dP 7 meV per GPa, though a soft crystal's error per GPa can be many times that."}, "notes": ["The remaining notes are on the crystal's structure and ground state.", "A real form can lie above another if it is made at high pressure or temperature. DFT can also misrank two forms, as r²SCAN puts rutile above anatase, and hcp Co above bcc.", "The gap in r²SCAN is typically 20 to 30% too narrow, by our tests."], "caution": "Some of these results are doubtful; see the notes after them.", "values": {"gap_slope_with_pressure_meV_per_GPa": null, "gap_slope_with_log_volume_eV": null, "least_direct_gap_slope_with_log_volume_eV": null, "hydrostatic_bulk_modulus_GPa": 72.8}, "structure": {"cell": {"a": 3.268, "c": 6.734}, "sites": [["Ca", "2a", 0, 0, 0], ["O", "4e", 0, 0, 0.389]], "relaxed_in": "r²SCAN", "starting_structure": "a calculated one from the Materials Project"}, "ground_state": {"method": "r²SCAN", "program": "dft", "energy_above_hull_meV_per_atom": 80, "band_gap_eV": 3.63, "magnetic_order": "none"}, "notes_on_the_results": {"notes": ["With 2% less and more volume (steps of 0.02 in ln V), and the shape and atoms relaxed, the pressure changes by +1.60 and −1.32 GPa, which is a bulk modulus of 72.8 GPa. Each 1% of volume changes a by 0.13% and c by 0.74%.", "The r²SCAN gap changes by +11 meV when squeezed and by −23 meV when stretched. Those make no single slope. The squeezed side alone gives a dE/d ln V of −0.53 eV and the stretched side −1.16, and neither counts as a result.", "The least direct gap changes by −57 meV when squeezed and by +45 meV when stretched. Those make no single slope. The squeezed side alone gives a dE/d ln V of 2.83 eV and the stretched side 2.27, and neither counts as a result.", "Its elastic constants didn't settle whether the structure is mechanically stable, and these results are for it with its symmetry kept.", "The remaining notes are on the crystal's structure and ground state.", "The crystal lies 80 meV per atom above another structure of this formula, one from OQMD in space group C2/c."]}, "run_times": {"this_property": ["r²SCAN relaxation in a fixed cell, 5 runs (3 atoms, 1,024 k-points): from 6 s (1 step) to 14 s (4 steps) on 4 vCPUs (AMD EPYC), summing to 46 s.", "r²SCAN single point with band energies, 3 runs (3 atoms, 245 k-points): from 2 s (bands at 72 k-points) to 2 s (bands at 73 k-points) on 4 vCPUs (AMD EPYC), summing to 6 s.", "Together these used 3.5 vCPU-minutes."]}}